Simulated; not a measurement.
{"formula": "Bi2Ti2O7", "space_group": "C2/m", "property": "point defect", "of": {"defect": "Nb on Ti's site"}, "method": {"name": "DD-RSH-CAM supercell at one k-point, with the atoms held where r²SCAN left them after a search in PBEsol, and corrected for its size", "program": "VASP 6.6.1, with our DFT code for the band gap and the permittivities, and pydefect 0.10.1 for the correction", "known_error": "Seventeen donors' levels were 0.19 eV from measured ones on average, but the six deeper than 0.1 eV were 0.4 off and the worst 1.7."}, "notes": ["Charges from +1 to −3 were calculated, in a supercell of 66 atoms whose images lie 9.7 Å apart. There, at one mean-value k-point, away from Γ, VASP relaxed 20 defect structures with PBEsol, and then, with r²SCAN, the best at each charge that the defect held. A relaxation stops, often at its first step in the second functional, once it is predicted to gain under 4 meV more in the first or 8 meV in the second, and that gain is counted. One that runs out of steps may have up to 50 meV left. The size correction (after Kumagai and Oba) uses a static permittivity of 14 to 42 by axis.", "VASP then ran DD-RSH-CAM on six of the defect's structures and on the perfect cell, with the atoms held. Those are the states that were stable in r²SCAN or might become so, with any other spin that lay lowest in PBEsol but that neither of the two could hold, and the hybrid hasn't tested any other charge. The valence-band top is the perfect cell's highest level, moved by r²SCAN's step from its k-point to the true top, and the gap of 4.5 eV is DD-RSH-CAM's by our DFT code. These values leave out spin–orbit coupling, which narrows the ground state's gap by 0.32 eV. DD-RSH-CAM's share of exact exchange falls from 100% at short range to 20% at long range, which is the inverse of the crystal's electronic permittivity, and is half way between at 0.4 Å. Where a band edge is made of d levels whose shell isn't full, DD-RSH-CAM's gap can be far too wide: by 1 to 3 eV in the monoxides from MnO to NiO (Liu et al., 2020, J. Phys.: Condens. Matter 32, 015502). In our tests it is 0.7 eV too wide in TiO₂, whose shell is empty, and in LiCoO₂, whose cobalt has no moment, it is 6.5 eV where HSE06 gives 4.2.", "Only the nearest neighbours are listed, so longer bonds may be left out.", "The remaining notes are on the crystal's structure and ground state.", "With spin–orbit coupling a gap in r²SCAN is usually too narrow, so it needn't be nearer the real one than the gap without."], "caution": "Some of these results are doubtful; see the notes after them.", "values": {"host_band_gap_eV": 4.49, "stable_charges": null, "transition_levels": [{"charges": "+1/0", "above_valence_band_eV": 3.85, "below_conduction_band_eV": 0.64}, {"charges": "0/-2", "above_valence_band_eV": null, "below_conduction_band_eV": null}, {"charges": "-2/-3", "above_valence_band_eV": 4.29, "below_conduction_band_eV": 0.2}]}, "structure": {"cell": {"a": 7.598, "b": 8.203, "c": 5.18, "beta": 96.2}, "sites": [["Bi", "4g", 0, 0.2845, 0], ["Ti", "4i", 0.2391, 0, 0.4594], ["O", "2c", 0, 0, 0.5], ["O", "4i", 0.3922, 0, 0.7719], ["O", "8j", 0.2254, 0.3279, 0.7408]], "relaxed_in": "r²SCAN", "starting_structure": "a calculated one from the Alexandria database"}, "ground_state": {"method": "r²SCAN", "program": "our DFT code", "energy_above_hull_meV_per_atom": 47, "magnetic_order": "none"}, "notes_on_the_results": {"notes": ["At a charge of −1 it was run only without spin, between two states that have spin. So a lower state there may have been missed, and the level that skips it isn't settled.", "As the Fermi level rises through the gap, the defect's charge seems to go from +1 to 0, then −2, then −3. (+1/0) lies 3.85 eV above the valence-band top and 0.64 eV below the conduction-band bottom. (0/−2) isn't settled, and came out 4.08 eV above the valence-band top and 0.41 eV below the conduction-band bottom. It takes more than one electron at once, but there the charge −1 lies 0.08 eV higher, so near that a negative U isn't shown. (−2/−3) lies 4.29 eV above the valence-band top and 0.20 eV below the conduction-band bottom.", "Counting from the valence-band top, the study from r²SCAN's energies, in HSE06's gap of 3.9 eV, has (+1/0) at 3.21 eV; (0/−1) at 3.40 eV; (−1/−2) at 3.46 eV; (−2/−3) at 3.61 eV. That puts (+1/0) 0.65 eV, (0/−1) 0.45 eV, (−1/−2) 0.40 eV and (−2/−3) 0.25 eV below HSE06's conduction-band bottom. That study's energy at a charge of 0 isn't plain r²SCAN's, whose self-interaction tends to spread a carrier. The trapped electron's energy is taken from its orbital, as calculated in the same structure without that carrier.", "At a charge of +1, it has 4 O at 1.86 to 1.91 Å, where Ti had 4 O at 1.79 to 1.89 Å. At a charge of 0, with one unpaired electron and 83% of the atoms' spin on one Nb, it has 4 O at 1.89 to 1.97 Å, where Ti had 4 O at 1.79 to 1.89 Å. At a charge of −2, with one unpaired electron and 81% of the atoms' spin on one Nb, it has 4 O at 1.95 to 2.04 Å, where Ti had 4 O at 1.79 to 1.89 Å, and lies 0.4 Å off the site, and one O atom has moved 1.0 Å off its site. At a charge of −3, it has 4 O at 1.85 to 2.00 Å, where Ti had 4 O at 1.79 to 1.89 Å, and lies 0.4 Å off the site, and one O atom has moved 0.8 Å off its site.", "At a charge of −2, DD-RSH-CAM leaves a force of 0.9 eV/Å, net of any in the perfect cell, on an atom, so that state might gain up to some tenths of an eV by relaxing. With self-interaction taken out, the study in r²SCAN traps an electron 0.65 eV from the conduction-band bottom, at a charge of 0. Methods can differ by half an eV or more on such a carrier, even on one structure.", "Where Nb has a partly filled d or f shell, its levels are less sure, since its structures and spins come from semilocal functionals, and a hybrid too can misplace such a shell. That near the conduction-band bottom, and at so high a charge, (−2/−3) may not lie in the gap at all, given the error of the correction for the cell's size.", "In the study in r²SCAN, the last electron at a charge of −3 is bound hardly more deeply, if at all, than one that traps itself in the perfect crystal, which gains 0.31 eV with its self-interaction avoided. So it may belong or pass to the host, and that charge may not be stable.", "The remaining notes are on the crystal's structure and ground state.", "Another structure of this formula, one from the Materials Project in space group Pna2_1, lies 29 meV per atom below the crystal.", "Without spin–orbit coupling, a wide gap in r²SCAN of an oxide of Bi is typically within about 10% of the measured edge of absorption."]}, "run_times": {"this_property": ["Our DFT code, r²SCAN DFPT permittivity and Born charges with their ground state (11 atoms, 54 k-points, further k-points of its own for the field's response): 11 s on 16 vCPUs (AMD EPYC).", "Our DFT code, RPA@r²SCAN dielectric matrix at one q-point with its ground state (11 atoms, 3 k-points, 669 empty bands, 150 eV screening cutoff): 9 s on 16 vCPUs (AMD EPYC).", "Our DFT code, DD-RSH-CAM single point (11 atoms, 36 k-points): 39 s on 16 vCPUs (AMD EPYC).", "Our DFT code, DD-RSH-CAM's screened stand-in single point with band energies (11 atoms, 36 k-points, bands at 4 k-points): 67 s on 16 vCPUs (AMD EPYC).", "Our DFT code, r²SCAN single point (11 atoms, 54 k-points): 7 s on 4 vCPUs (AMD EPYC).", "Our DFT code, HSE06 single point with band energies (11 atoms, 36 k-points, bands at 4 k-points): 45 s on 16 vCPUs (AMD EPYC).", "Our DFT code, r²SCAN single point with band energies (11 atoms, 128 k-points, bands at 4 k-points): 8 s on 4 vCPUs (AMD EPYC).", "Our DFT code, r²SCAN DFPT Γ-point phonons, permittivity and Born charges with their ground state (11 atoms, 54 k-points, further k-points of its own for the field's response): 20 s on 16 vCPUs (AMD EPYC).", "pydefect, finite-size charge corrections, 38 runs: 2 to 5 s each on 4 vCPUs (AMD EPYC), summing to 1.7 min.", "Its runs, timed or not, include those on the perfect crystal, and the semilocal search for the defect's structures."]}}